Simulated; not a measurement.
{"formula": "MnFe3", "space_group": "I4/mmm", "property": "plasma frequency and Fermi velocity", "method": {"name": "r²SCAN", "program": "The DFT code and BoltzTraP2 26.3.1", "known_error": "In our tests on 28 metals, its plasma frequencies missed the measured ones by 13% in the median and were mostly too high, most of all in the magnets Fe and FeSn, at 1.7 and 2.6 times the measured."}, "notes": ["BoltzTraP2 interpolated the bands from 10125 irreducible k-points. The sums over the Fermi surface are at 300 K, without spin–orbit coupling. The plasma frequency is Drude's, unscreened. All electrons are taken to have one mean free path λ, which isn't calculated. Correlations that make electrons heavier are left out.", "These are the figures of the magnetic order that is given, and can change much with that order.", "The remaining notes are on the crystal's structure and ground state.", "r²SCAN puts the magnetic metals Cr, Fe and Co too low in energy beside many of their compounds, so one that has been made can seem unstable, most of all where that element is among its competing phases.", "r²SCAN can give a metal moments that are too large, or that the real one lacks, and can choose the wrong order."], "caution": "The crystal's structure or ground state is in some doubt; see the notes after the results.", "values": {"plasma_frequency_eV": 4.6, "rms_fermi_velocity_1e5_m_per_s": 4.04, "resistivity_times_mean_free_path_1e-16_ohm_m2": 12.4, "lowest_plasma_frequency_eV": 4.55, "highest_plasma_frequency_eV": 4.69, "resistivity_times_mean_free_path_along_best_axis_1e-16_ohm_m2": 12.2, "resistivity_times_mean_free_path_along_worst_axis_1e-16_ohm_m2": 12.5, "spin_polarisation_of_current_percent": 55}, "structure": {"cell": {"a": 4.118, "c": 11.878}, "sites": [["Mn", "4e", 0, 0, 0.1249], ["Fe", "4c", 0, 0.5, 0], ["Fe", "4d", 0, 0.5, 0.25], ["Fe", "4e", 0, 0, 0.3729]], "relaxed_in": "r²SCAN", "starting_structure": "a calculated one from the Alexandria database"}, "ground_state": {"method": "r²SCAN", "program": "dft", "energy_above_hull_meV_per_atom": 121, "magnetic_order": "ferromagnetic"}, "notes_on_the_results": {"notes": ["The plasma frequency is 4.55 eV in the ab plane and 4.69 along c, with a root mean square of 4.60.", "The resistivity times λ is 12.5 × 10⁻¹⁶ Ω m² in the ab plane and 12.2 along c, with a harmonic mean of 12.4.", "The mean plasma frequency is 4.05 eV for the majority spin and 2.19 eV for the minority spin, which add in squares. In these sums the two spins have 0.13 and 0.49 states per eV and atom, with root-mean-square velocities of 7.80 and 2.16 × 10⁵ m/s. With one relaxation time, the current's spin polarisation is 55%, in favour of the majority spin.", "The remaining notes are on the crystal's structure and ground state.", "The crystal's relaxation moved far from the starting structure.", "Another structure of this formula, one from the Materials Project in space group P4/mmm, lies 42 meV per atom below the crystal."]}, "run_times": {"this_property": ["r²SCAN single point with band energies, 44 runs (8 atoms, 864 k-points, spin-polarised): from 11 s (bands at 87 k-points) to 27 s (bands at 429 k-points) on 16 vCPUs, summing to 15 min.", "BoltzTraP2, band interpolation and Boltzmann transport, 4 runs (8 atoms): from 35 s (18 bands, 525 irreducible k-points) to 48 s (19 bands, 1,237 irreducible k-points) on 4 vCPUs, summing to 2.9 min.", "BoltzTraP2, band interpolation and Boltzmann transport, 2 runs (8 atoms, 19 bands): 1.7 min (3,434 irreducible k-points) and 8.3 min (10,125 irreducible k-points) on 32 vCPUs (AMD EPYC).", "Together these used 9.4 vCPU-hours."]}}